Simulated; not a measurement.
{"formula": "PaTaVO6", "space_group": "P-31c", "property": "orbital make-up of the electronic states", "method": {"name": "r²SCAN+U (U = 1 eV on V), with Löwdin's projections of the states", "program": "our DFT code", "known_error": "In our tests on eleven compounds of Cr to Ni, VASP's U, which acts on other orbitals than our DFT code's, gave the d states 1 to 9 points more of the valence edge, in one made the lowest empty state another band's, and moved the d states' centre up by up to 0.4 eV and the anion's p down by up to 0.6 in the five where those were compared, while another choice of orbitals often changes a share by 10 to 60% of itself."}, "notes": ["Our DFT code projects the states on free atoms' orbitals, made orthogonal by Löwdin's method, and our own script averages over energy, so counts and shares are approximate.", "A shell's centre is the mean energy of the middle 80% of its filled states, over all its element's atoms, and its marks are the means around their 10% and 90% points. Its count includes its share of the bonds, so a formally empty shell has one too.", "What a shell has below the lowest energy that is counted, as in the 2s bands of N, O and F, is left out, so its count can be short.", "Energies are from the valence-band top, and states are counted down to −12 eV. A shell may have gaps between its marks, so its centre is a mean and needn't be a level. Weight in a distant band can pull a mark far out, and the centre too.", "The U lowers the filled states of the shell that it acts on and raises the empty ones, so these figures depend on its size.", "In reality the 5f states of Pa are much changed by spin–orbit coupling and by correlation, which are left out, so their figures are only a rough guide.", "The shares of the highest filled and the lowest empty state are means over any states that are degenerate with them. Those within 0.3 eV can differ, since a flatter band nearby can outweigh that state.", "The rest of the states lies in shells that aren't named, such as most elements' outer s, or in no orbital, as between the atoms. Most metals' empty p shells aren't projected on, so their neighbours' counts and shares take in part of that weight.", "The d shell of Pa is wide enough to take in part of the neighbours' states, so its weight in the filled states can be too high.", "These states are calculated without spin–orbit coupling, which would split Ta 5d.", "The remaining notes are on the crystal's structure and ground state.", "Few compounds of Pa have been made, so a missing competing phase is likelier than usual.", "In our tests on oxides, the gap in r²SCAN with a U missed measured ones by 0.5 eV on average, and was about as often too wide as too narrow.", "r²SCAN+U can choose the wrong magnetic order, or give one to a crystal that really has none."], "structure": {"cell": {"a": 5.535, "c": 8.711}, "sites": [["Pa", "2c", "1/3", "2/3", 0.25], ["Ta", "2d", "2/3", "1/3", 0.25], ["V", "2b", 0, 0, 0], ["O", "12i", 0.0265, 0.3594, 0.6309]], "relaxed_in": "r²SCAN+U (U = 1 eV on V)", "starting_structure": "a calculated one from the Alexandria database"}, "values": {"filled_shells": {"Pa 6d": {"electrons_per_atom": 1.5, "centre_eV": -5.47, "lower_mark_eV": -6.7, "upper_mark_eV": -3.4}, "Pa 5f": {"electrons_per_atom": 1.5, "centre_eV": -3.81, "lower_mark_eV": -5.7, "upper_mark_eV": -2.2}, "Ta 5d": {"electrons_per_atom": 2.3, "centre_eV": -5.6, "lower_mark_eV": -6.6, "upper_mark_eV": -3.5}, "V 3d": {"electrons_per_atom": 3.4, "centre_eV": -0.63, "lower_mark_eV": -4.6, "upper_mark_eV": 0.0}, "O 2p": {"electrons_per_atom": 4.8, "centre_eV": -4.35, "lower_mark_eV": -6.3, "upper_mark_eV": -2.6}}, "shares_within_0.3_eV_of_the_valence_band_top_percent": {"V 3d": 87, "O 2p": 7, "Pa 5f": 3, "Ta 5d": 2, "Pa 6d": 1, "the rest": 1}, "shares_within_0.3_eV_of_the_conduction_band_bottom_percent": {"Pa 5f": 81, "Ta 5d": 10, "O 2p": 5, "V 3d": 2, "Pa 6d": 1, "the rest": 1}, "shares_of_the_highest_filled_state_percent": {"V 3d": 84, "O 2p": 10, "Pa 5f": 3, "Ta 5d": 2, "the rest": 1}, "shares_of_the_lowest_empty_state_percent": {"Pa 5f": 83, "Ta 5d": 8, "O 2p": 6, "V 3d": 1, "the rest": 1}}, "ground_state": {"method": "r²SCAN+U", "program": "our DFT code", "energy_above_hull_meV_per_atom": 160, "magnetic_order": "antiferromagnetic"}, "run_times": {"this_property": ["Our DFT code, r²SCAN+U single point with density of states (18 atoms, 108 k-points, 1,008-point k-mesh for the density of states, spin-polarised): 86 s on 16 vCPUs (Intel Xeon)."]}}